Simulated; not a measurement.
{"formula": "LaY4Sc", "space_group": "C2/m", "property": "magnetic ground state among collinear orders", "method": {"name": "r²SCAN", "program": "dft", "known_error": "On metals with no moment on V to Ni or in an f shell in our tests, it told rightly whether a magnet has a net moment or is an antiferromagnet in 4 of 7, gave moments to 7 of 18 that have no magnetic order, and made weak magnets' moments several times too large. Its competing phases and elements may have used any of our builds. Put on one zero, their energies agreed within 0.13 meV per atom in nine of ten, but about one magnetic run in fifty ended in another state."}, "notes": ["The moments are spins alone, and a site's is that within a sphere whose radius is about 0.4 of its atom's shortest bond.", "A label such as Y1 counts that element's sites, in the structure's order.", "r²SCAN can give a metal moments that are too large, or that the real one lacks, and can choose the wrong order."], "caution": "Some of these results are doubtful; see the notes after them.", "values": {"magnetic_order": "antiferromagnetic", "kind_of_order_is_decided_in_this_method": true, "net_moment_μB_per_formula_unit": 0.0, "site_moments_μB": {"Y1": [0.34, -0.34], "Y2": [0.03, -0.03], "Sc": [0.68, -0.68]}, "list_of_orders": [{"order": "the ground state's order (spins opposed in all of the Y1–Y1 pairs at 3.53 Å, 1/3 of the Sc–Y1 pairs at 3.57 Å, all of the Y1–Y1 pairs at 5.20 Å and all of the Sc–Sc pairs at 6.20 Å)", "energy_meV_per_magnetic_atom": -72}, {"order": "spins opposed in half of the Y1–Y1 pairs at 3.53 Å, 1/3 of the Sc–Y1 pairs at 3.57 Å, none of the Y1–Y1 pairs at 5.20 Å and half of the Sc–Sc pairs at 6.20 Å (0.2 μB on Y and 0.4 μB on Sc)", "energy_meV_per_magnetic_atom": -71}, {"order": "spins opposed in none of the Y1–Y1 pairs at 3.53 Å and all at 5.20 Å (0.2 μB on Y and 0.1 μB on Sc)", "energy_meV_per_magnetic_atom": -63}, {"order": "La opposed to Sc (spins opposed in all of the La–Sc pairs at 3.57 Å, none of the La–La pairs at 5.07 Å and none of the Sc–Sc pairs at 6.20 Å) (0.2 μB on La, 0.1 μB on Y and 0.3 μB on Sc)", "energy_meV_per_magnetic_atom": 0}]}, "structure": {"cell": {"a": 11.331, "b": 5.13, "c": 7.154, "beta": 108.86}, "sites": [["La", "2a", 0, 0, 0], ["Y", "4i", 0.3346, 0, 0.6644], ["Y", "4i", 0.3365, 0, 0.1707], ["Sc", "2c", 0, 0, 0.5]], "relaxed_in": "r²SCAN", "starting_structure": "a calculated one from the Alexandria database"}, "ground_state": {"method": "r²SCAN", "program": "dft", "energy_above_hull_meV_per_atom": 80}, "notes_on_the_results": {"notes": ["By their coarse meshes of k-points, the list's energies can be several meV off.", "Spins are parallel out to 5.13 Å, and opposed in all of the Sc–Sc pairs at 6.22 Å and in all at 7.15 Å.", "This is the lowest state found from ten collinear starts. The list's distances and energies, per Sc, are from rougher runs with fewer k-points, on the structure relaxed from parallel spins. With the two compared states relaxed and with the full k-points, this state lies 90 meV per Sc below the state that parallel spins led to. Some spins of a parallel start turned over by themselves, so there is no relaxed parallel state to compare with. The list leaves out further states, from +7.2 up."]}}